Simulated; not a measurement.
{"formula": "MnCr2S4", "space_group": "C2/m", "property": "dielectric response", "method": {"name": "r²SCAN finite displacements for the vibrations and the Born charges, by forces and Berry phases, and PBEsol+U (U = 2.8 eV on Cr and 3.9 eV on Mn) perturbation theory for the electronic permittivity, at 0 K, in its magnetic order", "program": "dft", "known_error": "In our tests on magnetic insulators, nearly all with a U, PBEsol's electronic permittivity on its own structures was typically 17% above the measured one (17 crystals, whose mean errors ran from 5 to 40%), and in CrN, where it stood in as it does here, both permittivities were about 35% above those of one measured film."}, "notes": ["The indices and the reflectance, at normal incidence, hold well below the gap and above the vibrations, and the polarisability is by Clausius and Mossotti's relation. A single permittivity is a mean over directions, and the single index and the reflectance follow from the mean electronic permittivity. The principal indices are listed lowest first, and the birefringence is their spread.", "Tensors have x along a and y in the plane of a and b, and a Born tensor is that of the atom at its site's listed position, with a row for each direction of the field. An element's sites are numbered in the structure's order.", "The listed frequencies are harmonic, at Γ and transverse, with each degenerate set given once. Stability away from Γ wasn't calculated.", "The remaining notes are on the crystal's structure and ground state.", "A real form can lie above another if it is made at high pressure or temperature. DFT can also misrank two forms, as r²SCAN puts rutile above anatase, and hcp Co above bcc.", "r²SCAN can choose the wrong magnetic order, or give one to a crystal that really has none."], "caution": "Some of these results are doubtful; see the notes after them.", "structure": {"cell": {"a": 13.149, "b": 3.504, "c": 5.971, "beta": 117.55}, "sites": [["Mn", "2a", 0, 0, 0], ["Cr", "4i", 0.2571, 0, 0.2411], ["S", "4i", 0.1299, 0, 0.7982], ["S", "4i", 0.3597, 0, 0.6995]], "relaxed_in": "r²SCAN", "starting_structure": "a calculated one from the Materials Project"}, "values": {"static_permittivity": 16.5, "electronic_permittivity": 10.6, "ionic_permittivity": 5.86, "refractive_index": 3.26, "principal_refractive_indices": [3.014, 3.321, 3.421], "birefringence": 0.407, "reflectance_below_the_gap": 0.281, "electronic_polarisability_Å3_per_formula_unit": 22.2, "static_permittivity_tensor": [[15.1, 0, -0.6], [0, 20.8, 0], [-0.6, 0, 13.5]], "electronic_permittivity_tensor": [[9.87, 0, -0.95], [0, 11.7, 0], [-0.95, 0, 10.2]], "born_charges_e": [{"site": "Mn", "mean": 2.82, "tensor": [[3.57, 0, 0.83], [0, 2.79, 0], [0.7, 0, 2.1]]}, {"site": "Cr", "mean": 2.33, "tensor": [[1.5, 0, -0.79], [0, 3.17, 0], [-0.85, 0, 2.32]]}, {"site": "S1", "mean": -1.47, "tensor": [[-1.48, 0, 0.45], [0, -1.68, 0], [0.54, 0, -1.26]]}, {"site": "S2", "mean": -2.27, "tensor": [[-1.81, 0, -0.08], [0, -2.88, 0], [-0.04, 0, -2.11]]}], "infrared_active_frequencies_cm-1": [99, 148, 186, 245, 246, 310, 315, 337, 367], "permittivity_that_each_adds": [1.01, 0.11, 1.16, 0.38, 1.18, 0.65, 0.84, 0.37, 0.16], "other_optical_frequencies_cm-1": [150, 170, 203, 249, 270, 291, 303, 321, 349], "highest_polar_longitudinal_frequency_cm-1": 379}, "ground_state": {"method": "r²SCAN", "program": "dft", "energy_above_hull_meV_per_atom": 32, "magnetic_order": "antiferromagnetic"}, "notes_on_the_results": {"notes": ["Perturbation theory here doesn't take r²SCAN with spin, so the electronic permittivity is PBEsol+U's, on the same structure. HSE06 gave no electronic permittivity. The response to a field didn't converge with the k-points of our usual mesh, and no finer one was run. So PBEsol stood in for HSE06, with a U of 2.8 eV on Cr and 3.9 eV on Mn. In our tests PBEsol+U's value was 8 to 34% above HSE06's in seven magnets, and 81% in one with a narrow gap, so it doesn't compare well with another crystal's in HSE06.", "Of the 5.86 that the ions add to the mean permittivity, 1.18 comes from the vibration at 246 cm⁻¹ (kinetic energy 89% S), 1.16 from that at 186 cm⁻¹ (75% Mn and 18% S) and 1.01 from that at 99 cm⁻¹ (78% Mn and 14% Cr). The polar vibrations' mean frequency, weighted by what each adds and taken over inverse squares, is 177 cm⁻¹.", "The lowest optical vibration's kinetic energy is 78% Mn and 14% Cr, and the highest one's 59% S and 41% Cr.", "With so narrow a gap the electronic permittivity can be far off.", "The structure's symmetry forbids piezoelectricity.", "For comparison, the crystal was relaxed again and calculated wholly in PBEsol, with a U of 2.8 eV on Cr and 3.9 eV on Mn. Its volume there is 0.5% larger. That gives a mean electronic permittivity of 10.39 and a static one of 15.1, with the lowest vibration at 102 cm⁻¹. That relaxation, and any run in PBEsol with phonons or Berry phases, count in this record's times, but not in its values.", "The remaining notes are on the crystal's structure and ground state.", "The crystal lies 32 meV per atom above another structure of this formula, a measured one (COD 9012044) in space group Fd-3m.", "Without a U, the gap in r²SCAN of a compound with moments on an open d shell can be several times too narrow."]}, "run_times": {"this_property": ["r²SCAN finite-difference Γ-point phonons with their ground state (14 atoms, 120 k-points, spin-polarised): 11 min on 16 vCPUs (AMD EPYC).", "r²SCAN single point with Berry-phase polarisation, 15 runs (14 atoms, 11×11×11 k-mesh, spin-polarised): 6.2 to 28 min each on 32 vCPUs (AMD EPYC), summing to 2.9 h.", "HSE06 single point (14 atoms, 36 k-points, spin-polarised): 29 s on 16 vCPUs (AMD EPYC).", "HSE06 DFPT permittivity and Born charges with their ground state (14 atoms, 36 k-points, spin-polarised): 30 min on 32 vCPUs (AMD EPYC).", "PBEsol+U single point (14 atoms, 48 k-points, spin-polarised): 11 s on 4 vCPUs (AMD EPYC).", "PBEsol+U single point, 3 runs (14 atoms, spin-polarised): from 10 s to 14 s (both of those: 216 k-points) on 16 vCPUs (AMD EPYC), summing to 37 s.", "PBEsol+U single point with band energies, 6 runs (14 atoms, 216 k-points, spin-polarised): from 10 s (bands at 20 k-points) to 33 s (bands at 169 k-points) on 16 vCPUs (AMD EPYC), summing to 98 s.", "PBEsol+U DFPT permittivity and Born charges with their ground state (14 atoms, 120 k-points, 384-point k-mesh for the field's response in a reduced basis, spin-polarised): 8.1 min on 32 vCPUs (AMD EPYC).", "PBEsol+U relaxation (14 atoms, 120 k-points, spin-polarised, 6 steps): 16 s on 16 vCPUs (AMD EPYC).", "PBEsol+U DFPT Γ-point phonons, permittivity and Born charges with their ground state (14 atoms, 120 k-points, 384-point k-mesh for the field's response in a reduced basis, spin-polarised): 14 min on 32 vCPUs (AMD EPYC).", "Together these used 123 vCPU-hours."]}}